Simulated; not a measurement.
{"formula": "Na5EuNbP4", "space_group": "Cc", "property": "magnetic ordering temperature, exchange couplings and magnons", "method": {"name": "r²SCAN+U (U = 5.4 eV on Eu) linear response, with a classical Monte Carlo", "program": "The DFT code and UppASD 6.0.2", "known_error": "It gave 0.5 to 2.9 times the measured one, and came within a quarter for none."}, "notes": ["These values belong to the calculated collinear order, which may well not be the real one, and another order would have others.", "The spins are turned slightly, with all the electrons free to relax, and the energy is mapped on E = −Σ J e·e over pairs of unit vectors, so a positive J favours parallel spins.", "The model leaves out anisotropy, which can hold a collinear order against a small gain.", "The Curie–Weiss temperature is much rougher than an ordering temperature, and can have the wrong sign where couplings compete.", "A coupling's neighbours are the number of such pairs that an atom of its first site has, on average.", "With the same couplings, quantum spins S would have mean-field and Curie–Weiss temperatures (S + 1)/S times as large as these classical ones.", "The model leaves out the spins' dipolar energy, which matters where they order at a few kelvin.", "With a U the couplings and magnons may still be too strong. Classical spins order too low, which can hide that in the temperature.", "The remaining notes are on the crystal's structure and ground state.", "r²SCAN can make the volume of a compound of divalent Eu 5% too small.", "r²SCAN puts europium's filled 4f states too high, so the real gap may be much wider than r²SCAN's.", "r²SCAN can choose the wrong magnetic order, or give one to a crystal that really has none."], "caution": "Some of these results are doubtful; see the notes after them.", "values": {"curie_temperature_K": null, "mean_field_temperature_K": null, "curie_weiss_temperature_K": -7.2, "model_keeps_the_order": false, "magnon_bandwidth_meV": null, "mean_spins_with_what_they_induce_μB": {"Eu": 7.0}, "chief_couplings": [{"pair": "Eu–Eu", "distance_Å": 5.85, "neighbours": 2, "J_meV": -1.04}, {"pair": "Eu–Eu", "distance_Å": 5.95, "neighbours": 2, "J_meV": 0.01}, {"pair": "Eu–Eu", "distance_Å": 7.27, "neighbours": 2, "J_meV": 0.07}, {"pair": "Eu–Eu", "distance_Å": 8.41, "neighbours": 2, "J_meV": 0.02}]}, "structure": {"cell": {"a": 9.249, "b": 16.078, "c": 7.267, "beta": 91.04}, "sites": [["Na", "4a", 0, 0.0337, 0], ["Na", "4a", 0.0112, 0.3611, 0.3354], ["Na", "4a", 0.2274, 0.4309, 0.8077], ["Na", "4a", 0.2887, 0.0703, 0.3475], ["Na", "4a", 0.3021, 0.2667, 0.4992], ["Eu", "4a", 0.2094, 0.236, 0.0064], ["Nb", "4a", 0.0077, 0.1649, 0.6105], ["P", "4a", 0.0026, 0.3066, 0.7206], ["P", "4a", 0.0082, 0.171, 0.2812], ["P", "4a", 0.2178, 0.0976, 0.7312], ["P", "4a", 0.2896, 0.4024, 0.201]], "relaxed_in": "r²SCAN", "starting_structure": "a guess, made by putting other elements into another crystal's structure, and relaxing or resizing it with learned potentials"}, "ground_state": {"method": "r²SCAN", "program": "dft", "energy_above_hull_meV_per_atom": 0, "magnetic_order": "ferromagnetic", "kind_of_order_is_decided_in_this_method": false}, "notes_on_the_results": {"notes": ["Europium's couplings are weak, so they can be sensitive to the PAW data, to the U, and to the orbitals on which that acts, which here are orthogonalised pseudo-atomic ones.", "In this calculation it is an insulator.", "All of one atom's couplings add up to: Eu −1.87 meV. The model fades them out between 7 and 14 Å, and each sum is of the faded ones, though the chief couplings are given whole.", "Cooled in UppASD, the model ends in another collinear order, 2.1 meV per spin below this order. In that state the Eu–Eu pairs at 5.85 Å that are parallel in this order have a mean cosine of −1.00, and the Eu–Eu pairs at 5.95 Å that are parallel in this order have a mean cosine of −1.00.", "In a classical Monte Carlo (UppASD) the cooled state orders at 2.9 K, against 8.7 K in mean field. Since that state isn't the collinear order that was calculated, neither of its temperatures is given as a value. Couplings from small turns may not hold so far from the calculated order, so they suggest only that turning some spins would lower it.", "The response is on a k-mesh of 32 points, with a smearing of 0.05 eV.", "The remaining notes are on the crystal's structure and ground state.", "The magnetic order is undecided, since the lowest states are too close to rank with confidence.", "The gap depends on the order: in r²SCAN and on the same k-points, another state, with opposed spins and no net moment, has a gap that is 0.06 eV wider."]}, "run_times": {"this_property": ["r²SCAN+U single point (22 atoms, 36 k-points, spin-polarised, light settings): 24 s on 16 vCPUs (Intel Xeon).", "r²SCAN+U single point with exchange couplings (22 atoms, 32 k-points, spin-polarised): 6.8 min on 16 vCPUs (Intel Xeon).", "UppASD, classical Heisenberg Monte Carlo temperature scan with the model's ground state (2 spins and 44 couplings per cell, supercells of some thousands of spins): 69 s on 2 vCPUs (AMD EPYC).", "Together these used 1.9 vCPU-hours."]}}